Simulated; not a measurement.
{"formula": "NiPt4Cu3", "space_group": "I4/mmm", "property": "electric field gradients and quadrupole couplings", "method": {"name": "r²SCAN", "program": "our DFT code", "known_error": "These runs use our DFT code's usual PAW data, as the ground state did."}, "notes": ["The gradients are for atoms at rest. Vzz is the tensor's principal value of largest size. A coupling is the size of eQVzz/h, for the isotope's tabulated quadrupole moment Q (Stone, IAEA, INDC(NDS)-0833, 2021). A site's number counts its element's sites in the structure's order.", "Spin–orbit coupling is left out, which can move the gradients at and beside Pt. In our tests it moved some heavy elements' by next to nothing, and Bi's in Bi₂Se₃ by over half.", "At Ni, Cu1 and Cu2, a coarser mesh of k-points may change the gradient by up to a quarter, or by 0.04 × 10²¹ V/m² where it is small.", "We haven't compared a gradient at Pt with measurement, so the known error doesn't cover it.", "The remaining notes are on the crystal's structure and ground state.", "r²SCAN can give a metal moments that are too large, or that the real one lacks, and can choose the wrong order."], "caution": "Some of these results are doubtful; see the notes after them.", "values": {"sites": {"Ni": {"Vzz_1e21_V_per_m2": 2.09, "asymmetry": 0.0, "isotope": "61Ni", "quadrupole_coupling_size_MHz": 8.17, "highest_NQR_line_MHz": 4.08}, "Pt": {"Vzz_1e21_V_per_m2": 5.89, "asymmetry": 0.21, "Vzz_axis": "along c"}, "Cu1": {"Vzz_1e21_V_per_m2": -0.65, "asymmetry": 0.0, "isotope": "63Cu", "quadrupole_coupling_size_MHz": 3.45, "highest_NQR_line_MHz": 1.72}, "Cu2": {"Vzz_1e21_V_per_m2": -0.55, "asymmetry": 0.0, "isotope": "63Cu", "quadrupole_coupling_size_MHz": 2.91, "highest_NQR_line_MHz": 1.45}}}, "structure": {"cell": {"a": 3.879, "c": 14.231}, "sites": [["Ni", "2a", 0, 0, 0], ["Pt", "8g", 0, 0.5, 0.1236], ["Cu", "2b", 0, 0, 0.5], ["Cu", "4e", 0, 0, 0.2498]], "relaxed_in": "r²SCAN", "starting_structure": "a calculated one from the Alexandria database"}, "ground_state": {"method": "r²SCAN", "program": "our DFT code", "energy_above_hull_meV_per_atom": 20, "magnetic_order": "antiferromagnetic"}, "notes_on_the_results": {"notes": ["At Pt, a coarser mesh of k-points changes the gradient by 14%.", "By Löwdin's projections in our DFT code, Pt's d orbitals hold 9.13 electrons, and dxy + dx²−y² − (dxz + dyz)/2 − dz² is −0.13, with z along the axis of Vzz. These counts move charge from anions to cations, so they compare only between sites with like neighbours, and to about 0.03 electron. A positive imbalance makes Vzz more positive, but uneven p orbitals, which aren't counted, often outweigh it.", "The gradient at Pt is what is left of large parts that cancel.", "The gradient at Ni is less sure than the known error says. In our repeats of gradients over 0.3 × 10²¹ V/m² that passed our other checks, our DFT code's and VASP's sizes differed by over a quarter at 17 of 48 sites of Ni, against 4% of the sites of most other elements.", "The gradients are those of the magnetic state, whose order, uneven filling of the orbitals or slight distortion can give a site a gradient or an asymmetry that the structure's symmetry forbids. Where it makes a site's atoms differ, the largest is given. Vzz runs from +5.65 to +5.89 at Pt and from −0.55 to −0.51 at Cu2. An NQR line leaves out the hyperfine field of that order, which would split it."]}, "run_times": {"this_property": ["Our DFT code, r²SCAN single point with electric field gradients (32 atoms, 242 k-points, spin-polarised): 1.8 min on 16 vCPUs (Intel Xeon).", "Our DFT code, r²SCAN single point with electric field gradients on a coarser k-mesh as a check (32 atoms, 128 k-points, spin-polarised): 91 s on 16 vCPUs (Intel Xeon).", "Our DFT code, r²SCAN single point (32 atoms, 200 k-points, spin-polarised): 85 s on 16 vCPUs (AMD EPYC).", "Together these used 75 vCPU-minutes."]}}